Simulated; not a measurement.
{"formula": "NiGeAs4", "space_group": "P2_1/c", "property": "relaxed structure and formation energy", "method": {"name": "r²SCAN", "program": "dft", "known_error": "On compounds other than oxides and halides in our tests, it missed measured formation enthalpies by 0.06 eV per atom and volumes by 1.6% on average. Its competing phases and elements may have used any of our builds. Put on one zero, their energies agreed within 0.13 meV per atom in nine of ten, but about one magnetic run in fifty ended in another state."}, "notes": ["A learned potential took the relaxation's first steps, and DFT finished it. No distortion of lower symmetry was looked for, except any that an order of spins or orbitals brings, so the crystal may be unstable against one.", "The hull is built from a list of measured and predicted phases of these elements, in the same method. Most of those were relaxed by a learned potential and then loosely by DFT, which in a few left the potential's cell as it was.", "In our tests the cohesive energies of 22 transition metals missed by 0.4 eV per atom on average, and a compound carries its elements' errors in proportion.", "The states at the Fermi level are averaged over about 0.1 eV.", "A label such as As1 counts that element's sites, in the structure's order.", "The formation energy is relative to ferromagnetic fcc Ni, diamond Ge and black As (not its usual form).", "Our list of phases has no other structure of this formula, so none was compared."], "structure": {"cell": {"a": 6.013, "b": 5.994, "c": 5.993, "beta": 90.19}, "sites": [["Ni", "2a", 0, 0, 0], ["Ge", "2d", 0.5, 0, 0.5], ["As", "4e", 0.0981, 0.1286, 0.3738], ["As", "4e", 0.3644, 0.6044, 0.3955]], "relaxed_in": "r²SCAN", "before_relaxation": {"source": "a calculated one from the Alexandria database", "space_group": "P2_1/c", "cell": {"a": 6.061, "b": 6.053, "c": 6.054, "beta": 90.09}, "sites": [["Ni", "2a", 0, 0, 0], ["Ge", "2d", 0.5, 0, 0.5], ["As", "4e", 0.0985, 0.1305, 0.3724], ["As", "4e", 0.3622, 0.6056, 0.3942]]}}, "values": {"formation_energy_eV_per_atom": -0.075, "energy_above_hull_meV_per_atom": 97, "cohesive_energy_eV_per_atom": 3.41, "band_gap_eV": 0.0, "states_at_fermi_level_per_eV_per_atom": 0.25, "unenhanced_sommerfeld_coefficient_mJ_per_K2_per_mol_of_atoms": 0.59, "density_g_per_cm3": 6.63, "volume_Å3_per_atom": 18.0, "magnetic_order": "none", "dimensions_of_bonding": 3, "is_polar": false, "nearest_neighbours_Å": {"Ni–As": 2.37, "Ge–As": 2.58}, "neighbours": {"Ni": "6 As (2 at 2.37, 2 at 2.42 and 2 at 2.44 Å) [NiAs₆ octahedron, angles 84 to 96°]", "Ge": "6 As (2 at 2.58, 2 at 2.59 and 2 at 2.64 Å) [GeAs₆ octahedron, angles 84 to 96°]", "As1": "2 Ni at 2.42 and 2.44 Å, 1 As at 2.46 Å and 1 Ge at 2.64 Å", "As2": "1 Ni at 2.37 Å, 1 As at 2.40 Å and 2 Ge at 2.58 and 2.59 Å"}, "lowest_mixture_of_other_formulas": [{"formula": "GeAs2", "space_group": "Pbam", "share_of_atoms": 0.5, "formation_energy_eV_per_atom": -0.064, "structure_is_from": "the Materials Project"}, {"formula": "NiAs2", "space_group": "Pnnm", "share_of_atoms": 0.5, "formation_energy_eV_per_atom": -0.28, "structure_is_from": "the Materials Project"}], "energy_above_that_mixture_meV_per_atom": 97}, "notes_on_the_results": {"notes": ["Through its 6 As, Ni shares corners with 4 Ni (Ni–As–Ni 121°) and 8 Ge. Through its 6 As, Ge shares corners with 8 Ni and 4 Ge (Ge–As–Ge 110°).", "No lower state came from starting with parallel or opposed spins.", "Its electrons could fill whole bands, but these overlap the next by at least 0.91 eV."]}, "run_times": {"relaxation_and_ground_state": ["The learned potential PET-OMat, first guess at the structure, which DFT may not use (12 atoms): 7 s on 4 vCPUs (AMD EPYC).", "r²SCAN single point, 3 runs (12 atoms): from 8 s (144 k-points, light settings) to 22 s (150 k-points, light settings) on 4 vCPUs, summing to 51 s.", "r²SCAN single point, 9 runs: from 9 s (12 atoms, 150 k-points, spin-polarised, light settings) to 41 s (24 atoms, 72 k-points, spin-polarised, light settings) on 16 vCPUs, summing to 3.1 min.", "r²SCAN relaxation, 2 runs (12 atoms): 12 s (180 k-points, 5 steps) and 17 s (392 k-points, 4 steps) on 16 vCPUs (Intel Xeon).", "r²SCAN single point with band energies (12 atoms, 200 k-points, bands at 311 k-points): 30 s on 16 vCPUs (Intel Xeon).", "Together these used 69 vCPU-minutes."]}}